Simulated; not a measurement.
{"formula": "Sc4Mg5In", "space_group": "C2/m", "property": "electric field gradients and quadrupole couplings", "method": {"name": "r²SCAN", "program": "dft", "known_error": "In our tests on 74 crystals, none a known magnet or with a U, 83 quadrupole couplings lay typically 10% from the measured ones, but small ones can be far off, and in four salts with nearly degenerate d orbitals Fe's Mössbauer splittings were mostly 1.6 to 3 times too large."}, "notes": ["The gradients are for atoms at rest. Vzz is the tensor's principal value of largest size. A coupling is the size of eQVzz/h, for the isotope's tabulated quadrupole moment Q (Stone, IAEA, INDC(NDS)-0833, 2021). A site's number counts its element's sites in the structure's order.", "Spin–orbit coupling is left out, which can move the gradients at and beside In. In our tests it moved some heavy elements' by next to nothing, and Bi's in Bi₂Se₃ by over half.", "The gradients are those of the magnetic state, whose order, uneven filling of the orbitals or slight distortion can give a site a gradient or an asymmetry that the structure's symmetry forbids. Where it makes a site's atoms differ, the largest is given. An NQR line leaves out the hyperfine field of that order, which would split it."], "caution": "Some of these results are doubtful; see the notes after them.", "structure": {"cell": {"a": 14.952, "b": 5.048, "c": 6.234, "beta": 105.07}, "sites": [["Sc", "4i", 0.1965, 0, 0.7997], ["Sc", "4i", 0.4012, 0, 0.6031], ["Mg", "2a", 0, 0, 0], ["Mg", "4i", 0.2015, 0, 0.2995], ["Mg", "4i", 0.3979, 0, 0.09], ["In", "2c", 0, 0, 0.5]], "relaxed_in": "r²SCAN", "starting_structure": "a calculated one from the Alexandria database"}, "values": {"sites": {"Sc1": {"Vzz_1e21_V_per_m2": -1.39, "asymmetry": 0.51, "isotope": "45Sc", "quadrupole_coupling_size_MHz": 7.38, "highest_NQR_line_MHz": 1.54}, "Sc2": {"Vzz_1e21_V_per_m2": -1.12, "asymmetry": 0.91, "isotope": "45Sc", "quadrupole_coupling_size_MHz": 5.97, "highest_NQR_line_MHz": 1.17}, "Mg1": {"Vzz_1e21_V_per_m2": 0.67, "asymmetry": 0.34, "isotope": "25Mg", "quadrupole_coupling_size_MHz": 3.23, "highest_NQR_line_MHz": 0.949}, "Mg2": {"Vzz_1e21_V_per_m2": 0.65, "asymmetry": 0.6, "isotope": "25Mg", "quadrupole_coupling_size_MHz": 3.13, "highest_NQR_line_MHz": 0.886}, "Mg3": {"Vzz_1e21_V_per_m2": 0.53, "asymmetry": 0.62, "isotope": "25Mg", "quadrupole_coupling_size_MHz": 2.57, "highest_NQR_line_MHz": 0.723}, "In": {"Vzz_1e21_V_per_m2": 9.47, "asymmetry": 0.27, "Vzz_axis": "along c (towards a neighbouring Mg)", "isotope": "115In", "quadrupole_coupling_size_MHz": 177, "highest_NQR_line_MHz": 29.3}}}, "ground_state": {"method": "r²SCAN", "program": "dft", "energy_above_hull_meV_per_atom": 16, "magnetic_order": "ferromagnetic", "kind_of_order_is_decided_in_this_method": false}, "notes_on_the_results": {"notes": ["By Löwdin's projections, In's p orbital along the axis of Vzz holds 1.11 electrons, and the two across it 1.16 each on average. These counts move charge from anions to cations, so they compare only between sites with like neighbours, and to about 0.03 electron. In our tests an imbalance of under 0.2 electron followed the gradient poorly.", "At Sc1, Sc2, Mg1, Mg2 and Mg3, a coarser mesh of k-points may change the gradient by up to a quarter, or by 0.04 × 10²¹ V/m² where it is small.", "Where the asymmetry is near 1, Vzz's sign and axis say little.", "The remaining notes are on the crystal's structure and ground state.", "The magnetic order is undecided, since the lowest states are too close to rank with confidence. DFT often gives a metal weak moments that the real one lacks, so this one's may not be real."]}, "run_times": {"this_property": ["r²SCAN single point with electric field gradients, 2 runs (10 atoms, spin-polarised): 77 s (972 k-points) and 2.8 min (1,920 k-points) on 16 vCPUs (AMD EPYC).", "r²SCAN single point (10 atoms, 420 k-points, spin-polarised): 50 s on 16 vCPUs (AMD EPYC).", "Together these used 79 vCPU-minutes."]}}